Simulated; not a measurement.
{"formula": "PbCPH6Cl3", "space_group": "Pm", "property": "lattice thermal conductivity", "of": {"temperature_K": 600}, "method": {"name": "the phonons' Boltzmann equation by relaxation times, with three-phonon and isotope scattering, and wave-like tunnelling between branches, on forces from r²SCAN+rVV10", "program": "The DFT code and phono3py 4.13, with our own scripts for the force constants", "known_error": "In our tests near 300 K, some in PBEsol, crystals that were too anharmonic for this method or had imaginary modes came out at 0.3 to 4 times the measured value."}, "notes": ["The crystal is taken as perfectly ordered, and any mixing of its elements on one kind of site, as in a solid solution, would usually lower the conductivity, and greatly if their masses differ widely.", "Hydrogen's zero-point motion is large, and its effect on the force constants is left out. An element's sites are numbered in the order in which the structure lists them.", "Wavevectors q are in the reciprocal axes of the conventional cell.", "The vibrations are calculated without spin–orbit coupling, which can shift them with such heavy atoms.", "The remaining notes are on the crystal's structure and ground state.", "Without spin–orbit coupling, the gap in r²SCAN+rVV10 of a halide of Tl or Pb is typically about 10% too narrow.", "With spin–orbit coupling a gap in r²SCAN+rVV10 is usually too narrow, so it needn't be nearer the real one than the gap without."], "caution": "Some of these results are doubtful; see the notes after them.", "structure": {"cell": {"a": 5.731, "b": 5.821, "c": 5.751, "beta": 97}, "sites": [["Pb", "1a", 0, 0, 0], ["C", "1b", 0.3804, 0.5, 0.6], ["P", "1b", 0.5936, 0.5, 0.3994], ["H", "1b", 0.2066, 0.5, 0.4996], ["H", "1b", 0.8196, 0.5, 0.5205], ["H", "2c", 0.4037, 0.3463, 0.7087], ["H", "2c", 0.5689, 0.3054, 0.2549], ["Cl", "1a", 0.5055, 0, 0.9682], ["Cl", "1a", 0.952, 0, 0.517], ["Cl", "1b", 0.9917, 0.5, 0.0253]], "relaxed_in": "r²SCAN+rVV10", "starting_structure": "a calculated one from the Alexandria database"}, "values": {"conductivity_W_per_m_K": null}, "ground_state": {"method": "r²SCAN+rVV10", "program": "dft", "energy_above_hull_meV_per_atom": 10, "magnetic_order": "none"}, "notes_on_the_results": {"notes": ["The conductivity isn't settled, since the fitted force constants give imaginary phonons, among them a long sound wave of 4i cm⁻¹ at q = (0, 1/9, 0) (in the Brillouin zone of Pm), with 56% of its kinetic energy on Pb and 29% on Cl (10% on Cl2), which may be the fit's error or a real instability.", "With the imaginary modes simply left out, phono3py gives 2.4 W/(m K) at 600 K, as a mean over directions, with principal values from 1.0 to 3.3. That is by relaxation times and tunnelling, and without four-phonon scattering. It may be far off, and counts as no value. In our test in DFT, five real crystals with modes of up to 110i cm⁻¹ came out at 0.3 to 1.9 times their measured conductivities.", "Its harmonic spectrum, by frozen waves, leaves it unsettled whether any mode is imaginary. The lowest came out at 16i cm⁻¹ at q = (0, 1/2, 0).", "The remaining notes are on the crystal's structure and ground state.", "The crystal's strongest bonds, judged by their lengths, formed layers before its relaxation, and now form a three-dimensional network."]}, "run_times": {"this_property": ["Drawing of randomly displaced supercells: 2 s on 4 vCPUs (AMD EPYC).", "r²SCAN+rVV10 single point, 36 runs: from 5 s to 8 s (both of those: 36 atoms, 6 k-points) on 4 vCPUs (AMD EPYC), summing to 4.0 min.", "r²SCAN+rVV10 single point, 110 runs: from 3 s (48 atoms, 6 k-points) to 16 s (60 atoms, 9 k-points) on 16 vCPUs, summing to 10 min.", "r²SCAN DFPT permittivity and Born charges with their ground state (12 atoms, 90 k-points, 400-point k-mesh for the density and further k-points of its own for the field's response): 28 s on 16 vCPUs (AMD EPYC).", "phono3py, harmonic phonons, after a fit of force constants to given forces (12 atoms, 729 q-points): 2.4 min on 16 vCPUs (AMD EPYC).", "phono3py, phonon Boltzmann transport by relaxation times with three-phonon scattering, after a fit of force constants to given forces (12 atoms, 729 q-points): 4.7 min on 16 vCPUs (AMD EPYC).", "Together these used 5.0 vCPU-hours."]}}